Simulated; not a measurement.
{"formula": "LiTlMnBr4", "space_group": "I-4", "property": "electric field gradients and quadrupole couplings", "method": {"name": "r²SCAN+U+rVV10 (U = 1.7 eV on Mn)", "program": "dft", "known_error": "In our tests on 74 crystals, none a known magnet or with a U, 83 quadrupole couplings lay typically 10% from the measured ones, but small ones can be far off, and in four salts with nearly degenerate d orbitals Fe's Mössbauer splittings were mostly 1.6 to 3 times too large."}, "notes": ["The gradients are for atoms at rest. Vzz is the tensor's principal value of largest size. A coupling is the size of eQVzz/h, for the isotope's tabulated quadrupole moment Q (Stone, IAEA, INDC(NDS)-0833, 2021).", "Spin–orbit coupling is left out, which can move the gradients at and beside Tl. In our tests it moved some heavy elements' by next to nothing, and Bi's in Bi₂Se₃ by over half.", "We haven't compared a gradient at Tl with measurement, so the known error doesn't cover it.", "The gradients are those of the magnetic state, whose order, uneven filling of the orbitals or slight distortion can give a site a gradient or an asymmetry that the structure's symmetry forbids. Where it makes a site's atoms differ, the largest is given. An NQR line leaves out the hyperfine field of that order, which would split it.", "The remaining notes are on the crystal's structure and ground state.", "In our tests on five chlorides and bromides, the gap in r²SCAN with a U was up to 1.5 eV too narrow.", "With spin–orbit coupling a gap in r²SCAN+U+rVV10 is usually too narrow, so it needn't be nearer the real one than the gap without.", "r²SCAN+U+rVV10 can choose the wrong magnetic order, or give one to a crystal that really has none."], "structure": {"cell": {"a": 7.233, "c": 8.334}, "sites": [["Li", "2a", 0, 0, 0], ["Tl", "2b", 0, 0, 0.5], ["Mn", "2c", 0, 0.5, 0.25], ["Br", "8g", 0.1904, 0.2227, 0.1586]], "relaxed_in": "r²SCAN+U+rVV10 (U = 1.7 eV on Mn)", "starting_structure": "a calculated one from the Alexandria database"}, "values": {"sites": {"Li": {"Vzz_1e21_V_per_m2": 0.031, "asymmetry": 0.0, "isotope": "7Li", "quadrupole_coupling_size_MHz": 0.03, "highest_NQR_line_MHz": 0.015}, "Tl": {"Vzz_1e21_V_per_m2": 2.4, "asymmetry": 0.0}, "Mn": {"Vzz_1e21_V_per_m2": 8.25, "asymmetry": 0.0, "isotope": "55Mn", "quadrupole_coupling_size_MHz": 65.8, "highest_NQR_line_MHz": 19.8}, "Br": {"Vzz_1e21_V_per_m2": 11.8, "asymmetry": 0.48, "Vzz_axis": "towards a neighbouring Mn", "isotope": "79Br", "quadrupole_coupling_size_MHz": 87.9, "highest_NQR_line_MHz": 45.6}}}, "ground_state": {"method": "r²SCAN+U+rVV10", "program": "dft", "energy_above_hull_meV_per_atom": 89, "magnetic_order": "antiferromagnetic"}, "notes_on_the_results": {"notes": ["By Löwdin's projections, Br's p orbital along the axis of Vzz holds 1.82 electrons, and the two across it 1.88 each on average. These counts move charge from anions to cations, so they compare only between sites with like neighbours, and to about 0.03 electron. In our tests an imbalance of under 0.2 electron followed the gradient poorly."]}, "run_times": {"this_property": ["r²SCAN+U+rVV10 single point with electric field gradients (14 atoms, 96 k-points, spin-polarised): 16 s on 16 vCPUs (AMD EPYC).", "r²SCAN+U+rVV10 single point (14 atoms, 96 k-points, spin-polarised): 30 s on 16 vCPUs (Intel Xeon).", "Together these used 12 vCPU-minutes."]}}